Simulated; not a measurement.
{"formula": "Fe2Rh5Ge", "space_group": "Pbam", "property": "Bader charges", "method": {"name": "r²SCAN, with Bader's analysis of the density", "program": "our DFT code", "known_error": "In our tests on over 100 crystals, our DFT code's and VASP's mean charges of an element differed by 0.01 e in the median, and by about 0.3 e at most, in perchlorates, where our DFT code's match a calculation with all the electrons."}, "notes": ["Sites are numbered by element in the order of the structure's list, and are given only where an element's atoms differ by 0.05 e or more.", "A Bader charge is not an oxidation state: in a salt it's usually smaller, and in an alloy it also counts how the atoms share the space.", "Our own script averages the atoms' charges, and gives any maximum of the density on a bond between two like atoms of a non-metal or metalloid to those atoms.", "Electrons between the atoms, as in an electride, count as an atom's unless the density has a maximum there.", "The remaining notes are on the crystal's structure and ground state.", "r²SCAN can give a metal moments that are too large, or that the real one lacks, and can choose the wrong order."], "caution": "The crystal's structure or ground state is in some doubt; see the notes after the results.", "structure": {"cell": {"a": 5.255, "b": 10.152, "c": 4.081}, "sites": [["Fe", "4g", 0.1571, 0.1375, 0], ["Rh", "2b", 0, 0, 0.5], ["Rh", "4g", 0.1735, 0.3904, 0], ["Rh", "4h", 0.1191, 0.735, 0.5], ["Ge", "2d", 0, 0.5, 0.5]], "relaxed_in": "r²SCAN", "starting_structure": "a calculated one from the Alexandria database"}, "values": {"mean_charges_e": {"Fe": 0.78, "Rh": -0.41, "Ge": 0.47}, "charges_of_unlike_sites_e": {"Rh1": -0.41, "Rh2": -0.47, "Rh3": -0.34}, "mean_basin_volumes_Å3": {"Fe": 10.0, "Rh": 15.4, "Ge": 11.7}}, "ground_state": {"method": "r²SCAN", "program": "our DFT code", "energy_above_hull_meV_per_atom": 0, "magnetic_order": "ferromagnetic"}, "notes_on_the_results": {"notes": ["The remaining notes are on the crystal's structure and ground state.", "The ground state leaves out spin–orbit coupling, which is strong on Rh, and can change or remove the moments, and with them the order and any gap."]}, "run_times": {"this_property": ["Our DFT code, r²SCAN single point with Bader charges (16 atoms, 400 k-points, spin-polarised): 70 s on 16 vCPUs (AMD EPYC)."]}}